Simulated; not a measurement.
{"formula": "CaPtCuSi2", "space_group": "I-4m2", "property": "surface energy and work function", "of": {"face": "(0 0 1)", "terminations": ["half a plane of Ca, with Si at 1.20 Å beneath it as cut", "half a plane of Ca, with Si at 1.20 Å beneath it as cut"]}, "method": {"name": "r²SCAN on a slab", "program": "dft", "known_error": "In our r²SCAN tests, work functions were 0.2 eV too low on average and up to 0.7 (37 faces of 16 crystals), and five elements' mean surface energies within 21% of measurement; compounds' are untested."}, "notes": ["The surface stress is rough: in our test on one face of a metal, it went from 0.8 to 1.9 N/m with the mesh and the thickness.", "The cut leaves half of one plane on each side, and a face that ends in a whole plane can have very different values.", "The cut breaks 23.6 Ca–Si (3.15 Å), 11.8 Ca–Cu (3.21 Å), 11.8 Ca–Pt (3.21 Å) and 5.9 Si–Si (2.39 Å) bonds per nm², for the two new faces together.", "The slab's two sides end in the same planes, but their atoms may lie differently, so its energy and stress are their means, and any pair of numbers has one for each.", "The slab is bare and stoichiometric. A learned potential (PET-OMat) chose its cut and starting positions, from which r²SCAN relaxed it, with its middle held. A reconstruction may have been missed, and no other thickness was tried.", "The values leave out spin–orbit coupling."], "structure": {"cell": {"a": 4.116, "c": 9.878}, "sites": [["Ca", "2a", 0, 0, 0], ["Pt", "2c", 0, 0.5, 0.25], ["Cu", "2d", 0, 0.5, 0.75], ["Si", "4e", 0, 0, 0.379]], "relaxed_in": "r²SCAN", "starting_structure": "a calculated one from the Alexandria database", "slab": {"atoms": 30, "thickness_A": 14.8, "surface_cell": {"a": 4.12, "b": 8.23, "gamma": 90.0}}}, "values": {"mean_surface_energy_J_per_m2": 1.46, "work_function_eV": [2.59, 2.6], "mean_tensile_surface_stress_averaged_over_directions_N_per_m": 0.3, "outer_atoms_move_out_from_slab_middle_A": [{"Ca": -0.26}, {"Ca": -0.24}]}, "ground_state": {"method": "r²SCAN", "program": "dft", "energy_above_hull_meV_per_atom": 13, "magnetic_order": "none"}, "notes_on_the_results": {"notes": ["Another cut of this face gives 1.43 J/m², as the mean of its two sides.", "Another cut of this face gives 1.47 J/m²."]}, "run_times": {"this_property": ["The learned potential PET-OMat, first guess at the structure, which DFT may not use (5 atoms): 26 s on 4 vCPUs (AMD EPYC).", "The learned potential PET-OMat, screening and relaxations of candidate slabs, 3 runs (at most 112 atoms): from 37 s (1 face) to 3.8 min (13 faces) on 16 vCPUs (AMD EPYC), summing to 5.1 min.", "r²SCAN relaxation in a fixed cell, 6 runs (cell with vacuum): from 29 s (20 atoms, 81 k-points, 5 steps) to 3.3 min (40 atoms, 35 k-points, 6 steps) on 16 vCPUs, summing to 7.7 min.", "r²SCAN single point, 9 runs: from 28 s (15 atoms, 196 k-points, cell with vacuum) to 4.0 min (40 atoms, 70 k-points, cell with vacuum) on 16 vCPUs, summing to 12 min.", "r²SCAN single point, 3 runs (5 atoms): from 26 s (14×14×14 k-mesh) to 2.3 min (2,548 k-points) on 4 vCPUs (Intel Xeon), summing to 4.2 min.", "Together these used 6.8 vCPU-hours.", "These runs were for 6 cuts of its faces together."]}}